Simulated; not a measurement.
{"formula": "CsTh2(PO4)3", "space_group": "C2/c", "property": "lattice thermal conductivity", "of": {"temperature_K": 300}, "method": {"name": "the phonons' Boltzmann equation by relaxation times, with three-phonon and isotope scattering, and wave-like tunnelling between branches, on forces from r²SCAN", "program": "The DFT code and phono3py 4.13, with our own scripts for the force constants", "known_error": "In our tests near 300 K, some in PBEsol, crystals that were too anharmonic for this method or had imaginary modes came out at 0.3 to 4 times the measured value."}, "notes": ["The crystal is taken as perfectly ordered, and any mixing of its elements on one kind of site, as in a solid solution, would usually lower the conductivity, and greatly if their masses differ widely.", "Wavevectors q are in the reciprocal axes of the conventional cell.", "The vibrations are calculated without spin–orbit coupling, which can shift them with such heavy atoms.", "The remaining notes are on the crystal's structure and ground state.", "The gap in r²SCAN is typically 20 to 30% too narrow, by our tests."], "caution": "Some of these results are doubtful; see the notes after them.", "structure": {"cell": {"a": 17.996, "b": 6.992, "c": 8.189, "beta": 103.22}, "sites": [["Cs", "4e", 0, 0.0879, 0.25], ["Th", "8f", 0.155, 0.4065, 0.0318], ["P", "4e", 0, 0.5889, 0.25], ["P", "8f", 0.1929, 0.0918, 0.6791], ["O", "8f", 0.0275, 0.2937, 0.9108], ["O", "8f", 0.0718, 0.4694, 0.2428], ["O", "8f", 0.1473, 0.0931, 0.1445], ["O", "8f", 0.156, 0.2563, 0.5681], ["O", "8f", 0.2044, 0.1521, 0.8671], ["O", "8f", 0.2229, 0.4466, 0.3304]], "relaxed_in": "r²SCAN", "starting_structure": "a calculated one from the Materials Project"}, "values": {"conductivity_W_per_m_K": null}, "ground_state": {"method": "r²SCAN", "program": "dft", "energy_above_hull_meV_per_atom": 0, "magnetic_order": "none"}, "notes_on_the_results": {"notes": ["The conductivity isn't settled, since the fitted force constants give imaginary phonons, among them one of 7i cm⁻¹ at q = (1/12, 1/4, 0) (in the Brillouin zone of C2/c), with 94% of its kinetic energy on Cs, which may be the fit's error or a real instability.", "With the imaginary modes simply left out, phono3py gives 2.2 W/(m K) at 300 K, as a mean over directions, with principal values from 1.7 to 2.6. That is by relaxation times and tunnelling, and without four-phonon scattering. It may be far off, and counts as no value. In our test in DFT, five real crystals with modes of up to 110i cm⁻¹ came out at 0.3 to 1.9 times their measured conductivities.", "Its harmonic spectrum, by frozen waves, leaves it unsettled whether any mode is imaginary. The lowest came out at 7i cm⁻¹ at q = (1, 1/3, 0)."]}, "run_times": {"this_property": ["Drawing of randomly displaced supercells: 4 s on 4 vCPUs (AMD EPYC).", "r²SCAN single point, 74 runs: from 9 s (108 atoms, 2 k-points) to 1.9 min (180 atoms, 6 k-points) on 16 vCPUs, summing to 31 min.", "r²SCAN DFPT permittivity and Born charges with their ground state (36 atoms, 30 k-points, further k-points of its own for the field's response): 34 s on 16 vCPUs (Intel Xeon).", "phono3py, harmonic phonons, after a fit of force constants to given forces (36 atoms, 150 q-points): 8.7 min on 16 vCPUs (AMD EPYC).", "phono3py, phonon Boltzmann transport by relaxation times with three-phonon scattering, after a fit of force constants to given forces (36 atoms, 150 q-points): 15 min on 16 vCPUs (AMD EPYC).", "Together these used 15 vCPU-hours."]}}